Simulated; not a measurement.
{"formula": "VO(OH)2", "space_group": "C2/c", "property": "lattice thermal conductivity", "of": {"temperature_K": 300}, "method": {"name": "the phonons' Boltzmann equation with three-phonon, four-phonon and isotope scattering but none by spins, and wave-like tunnelling between branches, on forces from r²SCAN+U+rVV10", "program": "The DFT code, phono3py 4.13 and FourPhonon 1.3, with our own scripts for the force constants", "known_error": "In our test of r²SCAN+rVV10 near 300 K on 14 crystals of layers or chains, and none of molecules, it was typically a factor of 1.4 from the measured value, and mostly too high. None of those was a metal or a magnet, or held hydrogen."}, "notes": ["The conductivity is a mean over directions, for the perfect lattice as it is at 0 K, whether or not that survives to this temperature.", "The force constants were fitted to the forces in 118 randomly displaced supercells, with Born charges found by perturbation theory with PBEsol+U, on the crystal as relaxed in that, with a U of 2.4 eV on V.", "Across weak bonds the value is the least sure: in three layered crystals, other random supercells moved it by 11 to 24%, and the ratio of the best direction to the worst by up to 37%.", "The forces are those of the ferromagnetic state that was calculated, at 0 K. Heat that the spins carry is left out, and so is their scattering of phonons. That scattering would lower the lattice's part, above all where the spins are disordered. In our test at 300 K, MnF₂, MnO and MnTe, and NiO and Fe₂O₃ with a U, came out at 0.7 to 1.4 times their measured conductivities, but Cr₂O₃ at 3.4 times.", "The strongest bonds set the cubic forces' share, which says little of a loosely held atom.", "The carriers' medians are weighted by the heat that each mode carries, and that of the free path needn't be the product of the other two. These medians follow whichever modes still carry the heat, so more scattering can raise them.", "The carriers' speed along a direction is only its part that way, and the figures that name no direction are of the mean.", "Branches are counted from the lowest at each wavevector.", "The phonons' mesh has 770 wavevectors, and a listed mode's share of the heat is that of all its equivalent wavevectors together. The modes nearest Γ also stand for the longer waves that the mesh misses, so their shares, and those of the lowest frequencies, depend on the mesh.", "Tunnelling between branches is in the conductivity, and is left out of the shares of the heat and of the medians.", "The grains' walls are taken to scatter every phonon. The values by axis within one grain include tunnelling.", "The crystal is taken as perfectly ordered, and any mixing of its elements on one kind of site, as in a solid solution, would usually lower the conductivity, and greatly if their masses differ widely.", "Hydrogen's zero-point motion is large, and its effect on the force constants is left out. In our test, r²SCAN gave LiH 1.5 times its measured conductivity, and NaH 3 times a pressed pellet's.", "An element's sites are numbered in the order in which the structure lists them.", "The heat capacity and the diffusivity too are the vibrations' alone.", "Wavevectors q are in the reciprocal axes of the conventional cell.", "The remaining notes are on the crystal's structure and ground state.", "r²SCAN+U+rVV10 can choose the wrong magnetic order, or give one to a crystal that really has none.", "A U can give moments to a compound with one d electron that really has none, as it does the metal SrVO₃, and VO₂, whose ions really pair."], "caution": "The crystal's structure or ground state is in some doubt; see the notes after the results.", "values": {"conductivity_W_per_m_K": 19, "conductivity_by_axis_W_per_m_K": {"a": 16, "b": 19, "c": 29}, "principal_conductivities_W_per_m_K": [9.6, 19, 29], "isotopically_pure_conductivity_W_per_m_K": 19, "conductivity_in_100_nm_grains_W_per_m_K": 12, "conductivity_by_axis_within_one_100_nm_grain_W_per_m_K": {"a": 9.5, "b": 14, "c": 17}, "frequency_below_which_heat_is_carried_in_100_nm_grains_cm-1": {"50%": 133, "90%": 352}, "percent_of_heat_by_the_lowest_three_branches_in_100_nm_grains": 59, "lattice_thermal_diffusivity_mm2_per_s": 7.2, "isochoric_heat_capacity_MJ_per_m3_K": 2.64, "heat_carriers": {"median_free_path_nm": 32, "median_speed_km_per_s": 3.8, "median_lifetime_ps": 8.2, "percent_of_heat_capacity_that_carries_half_the_heat": 2.3}, "heat_carriers_along_the_best_direction": {"median_speed_km_per_s": 3.7, "median_lifetime_ps": 11, "percent_of_heat_capacity_that_carries_half_the_heat": 0.93}, "heat_carriers_along_the_worst_direction": {"median_speed_km_per_s": 2.4, "median_lifetime_ps": 13, "percent_of_heat_capacity_that_carries_half_the_heat": 0.43}, "frequency_below_which_heat_is_carried_cm-1": {"50%": 107, "90%": 291}, "percent_of_heat_by_frequency_cm-1": {"0 to 50": 13, "50 to 100": 34, "100 to 150": 23, "150 to 200": 11, "200 to 250": 7, "250 to 300": 4, "300 to 350": 2, "350 to 400": 1, "400 to 450": 1, "over 450": 5}, "percent_of_heat_by_branch": {"1": 27, "2": 22, "3": 21, "4": 9, "5": 6, "6": 3, "7 to 36": 13}, "modes_that_carry_the_most_heat": [{"branch": 3, "at": "q = (1/5, 0, −1/7)", "equivalent_wavevectors": 2, "frequency_cm-1": 62, "speed_km_per_s": 7.5, "lifetime_ps": 70, "percent_of_heat": 4.3}, {"branch": 3, "at": "q = (0, 0, 1/7)", "equivalent_wavevectors": 2, "frequency_cm-1": 65, "speed_km_per_s": 7.2, "lifetime_ps": 59, "percent_of_heat": 3.2}, {"branch": 1, "at": "q = (1/5, 0, 0)", "equivalent_wavevectors": 2, "frequency_cm-1": 21, "speed_km_per_s": 2.7, "lifetime_ps": 250, "percent_of_heat": 1.9}, {"branch": 2, "at": "q = (1/5, 0, −1/7)", "equivalent_wavevectors": 2, "frequency_cm-1": 35, "speed_km_per_s": 4.2, "lifetime_ps": 80, "percent_of_heat": 1.6}, {"branch": 1, "at": "q = (1/5, 0, −1/7)", "equivalent_wavevectors": 2, "frequency_cm-1": 27, "speed_km_per_s": 3.7, "lifetime_ps": 100, "percent_of_heat": 1.5}, {"branch": 1, "at": "q = (0, 1/11, 0)", "equivalent_wavevectors": 2, "frequency_cm-1": 33, "speed_km_per_s": 4.1, "lifetime_ps": 82, "percent_of_heat": 1.5}, {"branch": 2, "at": "q = (1/5, 1/11, 0)", "equivalent_wavevectors": 4, "frequency_cm-1": 39, "speed_km_per_s": 3.7, "lifetime_ps": 54, "percent_of_heat": 1.3}, {"branch": 3, "at": "q = (1/5, 1/11, −1/7)", "equivalent_wavevectors": 4, "frequency_cm-1": 82, "speed_km_per_s": 7.1, "lifetime_ps": 13, "percent_of_heat": 1.2}], "heat_capacity_weighted_anharmonic_linewidth_percent_of_frequency": 0.98, "cubic_forces_at_classical_thermal_displacements_percent_of_harmonic": 18, "four_phonon_percent_of_heat_carrying_phonons_scattering": 8, "tunnelling_percent_of_conductivity": 1}, "structure": {"cell": {"a": 10.465, "b": 3.845, "c": 6.004, "beta": 124.03}, "sites": [["V", "4e", 0, 0.0841, 0.25], ["O", "4e", 0, 0.5071, 0.25], ["O", "8f", 0.1484, 0.002, 0.1455], ["H", "8f", 0.2251, 0.1898, 0.7387]], "relaxed_in": "r²SCAN+U+rVV10 (U = 1 eV on V)", "starting_structure": "a calculated one from the Materials Project"}, "ground_state": {"method": "r²SCAN+U+rVV10", "program": "dft", "energy_above_hull_meV_per_atom": 0, "magnetic_order": "ferromagnetic", "kind_of_order_is_decided_in_this_method": false}, "notes_on_the_results": {"notes": ["The direction of the lowest principal value lies 2° from the normal to b and c.", "The conductivity would be 10% higher without four-phonon scattering, and 1% lower in the relaxation-time approximation.", "Our own correction for the longest sound waves, which phono3py's mesh samples poorly, gives 11% of the conductivity.", "By the fitted force constants, the lowest optical mode at Γ is 118 cm⁻¹, with 67% of its kinetic energy on O (48% on O1 and 18% on O2) and 31% on V; and the lowest mode of the waves that double the cell, at the zone-boundary point q = (1, 0, 0), is 68 cm⁻¹, moving the atoms mostly along c, with 53% of its kinetic energy on V and 46% on O (29% on O2 and 17% on O1). A mode can be low because its atoms are heavy, so these shares needn't show which atom is held most loosely.", "A separate calculation of its harmonic spectrum, by frozen waves, found no imaginary mode at its own wavevectors.", "The remaining notes are on the crystal's structure and ground state.", "The magnetic order is undecided, since the lowest states are too close to rank with confidence.", "The gap depends on the order: in r²SCAN+U+rVV10 and on the same k-points, another state, with opposed spins and no net moment, has a gap that is 0.28 eV wider."]}, "run_times": {"this_property": ["Drawing of randomly displaced supercells: 2 s on 4 vCPUs (AMD EPYC).", "r²SCAN+U+rVV10 single point, 122 runs (spin-polarised): from 10 s (36 atoms, 18 k-points) to 49 s (60 atoms, 32 k-points) on 16 vCPUs (AMD EPYC), summing to 39 min.", "PBEsol+U single point, 4 runs (12 atoms, spin-polarised): from 5 s (45 k-points, light settings) to 9 s (96 k-points) on 4 vCPUs (AMD EPYC), summing to 30 s.", "PBEsol+U search for the lowest filling of the orbitals, 2 runs (12 atoms, 36 k-points, spin-polarised, light settings): 4 s each on 4 vCPUs (AMD EPYC).", "PBEsol+U relaxation (12 atoms, 96 k-points, spin-polarised, 9 steps): 18 s on 4 vCPUs (AMD EPYC).", "PBEsol+U relaxation (12 atoms, 360 k-points, spin-polarised, 2 steps): 10 s on 16 vCPUs (AMD EPYC).", "PBEsol+U single point with band energies (12 atoms, 360 k-points, bands at 165 k-points, spin-polarised): 14 s on 16 vCPUs (AMD EPYC).", "PBEsol+U single point with band energies (12 atoms, 360 k-points, bands at 12 k-points, spin-polarised): 15 s on 4 vCPUs (AMD EPYC).", "PBEsol+U DFPT permittivity and Born charges with their ground state (12 atoms, 180 k-points, further k-points of its own for the field's response, spin-polarised): 35 s on 16 vCPUs (AMD EPYC).", "phono3py and FourPhonon, phonon Boltzmann transport with three-phonon scattering and randomly sampled four-phonon processes, after a fit of force constants to given forces (12 atoms, 770 three-phonon q-points): 8.1 min on 16 vCPUs (AMD EPYC).", "Together these used 13 vCPU-hours."]}}